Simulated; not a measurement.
{"formula": "BaLa2FeS5", "space_group": "I4/mcm", "property": "infrared spectrum", "method": {"name": "r²SCAN+U (U = 2.5 eV on Fe), from the harmonic vibrations at Γ and the Born charges, with those charges from Berry phases, and with the electronic permittivity in PBEsol+U (U = 3.5 eV on Fe)", "program": "dft", "known_error": "In our tests of r²SCAN on 200 measured infrared and Raman lines of 41 crystals, half of the frequencies were within 1.6% and nine in ten within 7%, soft ones worst, but no intensity was compared with a measurement; none of those tests was on a magnet or was in r²SCAN+U."}, "notes": ["By symmetry, the optical modes are 3A1g + 2B1g + 4B2g + 6Eg, seen in Raman spectra alone; 5A2u + 8Eu, seen in infrared spectra alone; and 2A1u + 3A2g + 3B1u + B2u, seen in neither.", "Only a few kinds of bond are examined in naming a mode's motion, so it may also stretch others.", "The magnetic order has less symmetry than the atoms, and the modes are averaged over its domains, so any splitting that it causes is left out.", "The lines are at their harmonic, transverse frequencies. Stability away from Γ wasn't calculated. Intensities are areas, averaged over directions and for a mole of the formula as it's written. A relative one has the largest as 100, and is null where symmetry forbids the line. Brackets give the direction of the field that is absorbed. Only the main shares of the kinetic energy are given.", "The remaining notes are on the crystal's structure and ground state.", "r²SCAN can choose the wrong magnetic order, or give one to a crystal that really has none."], "caution": "Some of these results are doubtful; see the notes after them.", "structure": {"cell": {"a": 8.013, "c": 13.512}, "sites": [["Ba", "4a", 0, 0, 0.25], ["La", "8h", 0.1625, 0.6625, 0], ["Fe", "4b", 0, 0.5, 0.25], ["S", "4c", 0, 0, 0], ["S", "16l", 0.1487, 0.6487, 0.3624]], "relaxed_in": "r²SCAN", "starting_structure": "a calculated one from the Materials Project"}, "values": {"infrared_active_lines": 13, "strongest_line_cm-1": 133, "its_intensity_km_per_mol": 1537, "total_intensity_km_per_mol": 6511, "highest_polar_longitudinal_frequency_cm-1": 369, "lines": [{"frequency_cm-1": 55, "symmetry": "A2u (∥ c)", "relative_intensity": 56, "raman_active": false, "kinetic_energy": "Ba 32%, S 28%, Fe 23%"}, {"frequency_cm-1": 60, "symmetry": "A2g", "relative_intensity": null, "raman_active": false, "kinetic_energy": "Ba 92%"}, {"frequency_cm-1": 64, "symmetry": "Eg", "relative_intensity": null, "raman_active": true, "kinetic_energy": "Ba 75%, La 24%"}, {"frequency_cm-1": 73, "symmetry": "Eu (⊥ c)", "relative_intensity": 1, "raman_active": false, "kinetic_energy": "Ba 75%, La 22%"}, {"frequency_cm-1": 76, "symmetry": "Eg", "relative_intensity": null, "raman_active": true, "kinetic_energy": "La 52%, Fe 21%, Ba 19%"}, {"frequency_cm-1": 77, "symmetry": "B1g", "relative_intensity": null, "raman_active": true, "kinetic_energy": "La 98%"}, {"frequency_cm-1": 79, "symmetry": "A2u (∥ c)", "relative_intensity": 96, "raman_active": false, "kinetic_energy": "S 56%, Ba 43%"}, {"frequency_cm-1": 89, "symmetry": "B1u", "relative_intensity": null, "raman_active": false, "kinetic_energy": "La 98%"}, {"frequency_cm-1": 93, "symmetry": "A1u", "relative_intensity": null, "raman_active": false, "kinetic_energy": "S 100%"}, {"frequency_cm-1": 102, "symmetry": "Eu (⊥ c)", "relative_intensity": 4, "raman_active": false, "kinetic_energy": "La 78%"}, {"frequency_cm-1": 105, "symmetry": "B2g", "relative_intensity": null, "raman_active": true, "kinetic_energy": "La 50%, Fe 41%"}, {"frequency_cm-1": 119, "symmetry": "B2u", "relative_intensity": null, "raman_active": false, "kinetic_energy": "S 100%", "motion": "turns FeS₄ groups"}, {"frequency_cm-1": 123, "symmetry": "A2g", "relative_intensity": null, "raman_active": false, "kinetic_energy": "La 63%, S 33%", "motion": "stretches La–S"}, {"frequency_cm-1": 123, "symmetry": "Eg", "relative_intensity": null, "raman_active": true, "kinetic_energy": "S 72%, Fe 21%", "motion": "turns FeS₄ groups"}, {"frequency_cm-1": 126, "symmetry": "A1g", "relative_intensity": null, "raman_active": true, "kinetic_energy": "La 99%"}, {"frequency_cm-1": 130, "symmetry": "Eu (⊥ c)", "relative_intensity": 7, "raman_active": false, "kinetic_energy": "S 68%, Fe 24%", "motion": "stretches La–S"}, {"frequency_cm-1": 133, "symmetry": "Eu (⊥ c)", "relative_intensity": 100, "raman_active": false, "kinetic_energy": "S 68%, La 29%", "motion": "stretches La–S"}, {"frequency_cm-1": 145, "symmetry": "A2u (∥ c)", "relative_intensity": 5, "raman_active": false, "kinetic_energy": "S 90%"}, {"frequency_cm-1": 148, "symmetry": "B1g", "relative_intensity": null, "raman_active": true, "kinetic_energy": "S 98%", "motion": "bends FeS₄ groups"}, {"frequency_cm-1": 148, "symmetry": "Eg", "relative_intensity": null, "raman_active": true, "kinetic_energy": "S 71%, Fe 15%"}, {"frequency_cm-1": 156, "symmetry": "A2g", "relative_intensity": null, "raman_active": false, "kinetic_energy": "S 67%, La 30%", "motion": "turns FeS₄ groups"}, {"frequency_cm-1": 165, "symmetry": "Eu (⊥ c)", "relative_intensity": 6, "raman_active": false, "kinetic_energy": "S 44%, Fe 39%, La 16%", "motion": "bends FeS₄ groups"}, {"frequency_cm-1": 169, "symmetry": "B1u", "relative_intensity": null, "raman_active": false, "kinetic_energy": "S 99%", "motion": "bends FeS₄ groups"}, {"frequency_cm-1": 179, "symmetry": "Eg", "relative_intensity": null, "raman_active": true, "kinetic_energy": "S 68%, Fe 25%", "motion": "bends FeS₄ groups"}, {"frequency_cm-1": 185, "symmetry": "B2g", "relative_intensity": null, "raman_active": true, "kinetic_energy": "S 78%", "motion": "shifts FeS₄ groups"}, {"frequency_cm-1": 191, "symmetry": "A2u (∥ c)", "relative_intensity": 3, "raman_active": false, "kinetic_energy": "Fe 45%, La 39%"}, {"frequency_cm-1": 206, "symmetry": "B2g", "relative_intensity": null, "raman_active": true, "kinetic_energy": "La 36%, Fe 35%, S 29%"}, {"frequency_cm-1": 208, "symmetry": "Eu (⊥ c)", "relative_intensity": 37, "raman_active": false, "kinetic_energy": "S 95%", "motion": "stretches La–S"}, {"frequency_cm-1": 209, "symmetry": "A1u", "relative_intensity": null, "raman_active": false, "kinetic_energy": "S 100%", "motion": "bends FeS₄ groups"}, {"frequency_cm-1": 214, "symmetry": "A1g", "relative_intensity": null, "raman_active": true, "kinetic_energy": "S 100%", "motion": "bends FeS₄ groups"}, {"frequency_cm-1": 243, "symmetry": "Eu (⊥ c)", "relative_intensity": 0, "raman_active": false, "kinetic_energy": "S 97%", "motion": "stretches La–S"}, {"frequency_cm-1": 320, "symmetry": "A2u (∥ c)", "relative_intensity": 73, "raman_active": false, "kinetic_energy": "S 87%", "motion": "stretches Fe–S antisymmetrically"}, {"frequency_cm-1": 326, "symmetry": "Eg", "relative_intensity": null, "raman_active": true, "kinetic_energy": "S 81%, Fe 19%", "motion": "stretches Fe–S antisymmetrically"}, {"frequency_cm-1": 351, "symmetry": "Eu (⊥ c)", "relative_intensity": 36, "raman_active": false, "kinetic_energy": "S 86%", "motion": "stretches Fe–S antisymmetrically"}, {"frequency_cm-1": 354, "symmetry": "B1u", "relative_intensity": null, "raman_active": false, "kinetic_energy": "S 100%", "motion": "stretches Fe–S symmetrically"}, {"frequency_cm-1": 357, "symmetry": "B2g", "relative_intensity": null, "raman_active": true, "kinetic_energy": "S 85%", "motion": "stretches Fe–S antisymmetrically"}, {"frequency_cm-1": 363, "symmetry": "A1g", "relative_intensity": null, "raman_active": true, "kinetic_energy": "S 99%", "motion": "stretches Fe–S symmetrically"}]}, "ground_state": {"method": "r²SCAN", "program": "dft", "energy_above_hull_meV_per_atom": 1, "magnetic_order": "antiferromagnetic"}, "notes_on_the_results": {"notes": ["In r²SCAN the gap is under 0.3 eV, so the crystal was relaxed again in r²SCAN+U, with a U of 2.5 eV on Fe. These results are for that crystal, and the structure that is given is the one from which it began. The new cell is 1.9% larger, and its gap on the k-mesh is 1.39 eV. HSE06 gave no electronic permittivity. The response to a field didn't converge with the k-points of our usual mesh, and no finer one was run. So PBEsol stood in for HSE06, with a U of 3.5 eV on Fe. In our tests PBEsol+U's value was 8 to 34% above HSE06's in seven magnets, and 81% in one with a narrow gap, so it doesn't compare well with another crystal's in HSE06.", "The second strongest line, at 79 cm⁻¹, is 96% as strong as the strongest, so a small error could make them change places.", "The Born charges, as means over directions and each element's atoms, are 2.78 for Ba, 4.61 for La, 3.09 for Fe and −3.02 for S. A line's dipole needn't follow from the mean Born charges, since their principal values run from 1.38 to 6.49 for Fe and from −4.56 to −1.88 for S.", "The remaining notes are on the crystal's structure and ground state.", "Calculated moments can open a gap as narrow as this crystal's in one that is really a metal, as r²SCAN's do in TaSe₂, though a real gap may also be wider."]}, "run_times": {"this_property": ["r²SCAN+U single point, 3 runs (36 atoms, spin-polarised): from 16 s to 52 s (both of those: 16 k-points) on 16 vCPUs (AMD EPYC), summing to 1.9 min.", "r²SCAN+U search for the lowest filling of the orbitals (36 atoms, 4 k-points, spin-polarised, light settings): 2.3 min on 4 vCPUs (AMD EPYC).", "r²SCAN+U relaxation (36 atoms, 16 k-points, spin-polarised, 5 steps): 31 s on 16 vCPUs (AMD EPYC).", "r²SCAN+U single point with band energies, 2 runs (36 atoms, 60 k-points, spin-polarised): 84 s (bands at 36 k-points) and 85 s (bands at 22 k-points) on 16 vCPUs.", "r²SCAN+U finite-difference Γ-point phonons with their ground state (36 atoms, 32 k-points, spin-polarised): 83 min on 16 vCPUs (AMD EPYC).", "r²SCAN+U finite-difference Γ-point phonons with their ground state (36 atoms, 128 k-points, spin-polarised): 3.5 h on 32 vCPUs (AMD EPYC).", "r²SCAN+U single point with Berry-phase polarisation, 22 runs (36 atoms, 100 k-points, spin-polarised): 5.2 to 15 min each on 32 vCPUs, summing to 3.4 h.", "HSE06 single point (36 atoms, 8 k-points, spin-polarised): 27 min on 16 vCPUs (AMD EPYC).", "HSE06 DFPT permittivity and Born charges with their ground state, stopped by an error (36 atoms, 8 k-points, spin-polarised): 1.7 h on 32 vCPUs (AMD EPYC).", "HSE06 DFPT permittivity and Born charges with their ground state (36 atoms, 8 k-points, spin-polarised): 2.6 h on 32 vCPUs (AMD EPYC).", "PBEsol+U single point, 2 runs (36 atoms, 16 k-points, spin-polarised): 32 to 76 s each on 4 vCPUs (AMD EPYC).", "PBEsol+U single point (36 atoms, 60 k-points, spin-polarised): 30 s on 16 vCPUs (AMD EPYC).", "PBEsol+U search for the lowest filling of the orbitals (36 atoms, 4 k-points, spin-polarised, light settings): 75 s on 4 vCPUs (AMD EPYC).", "PBEsol+U single point with band energies, 2 runs (36 atoms, 60 k-points, spin-polarised): 43 s (bands at 22 k-points) and 66 s (bands at 36 k-points) on 16 vCPUs (AMD EPYC).", "PBEsol+U DFPT permittivity and Born charges with their ground state (36 atoms, 8 k-points, spin-polarised): 7.6 min on 16 vCPUs (AMD EPYC).", "PBEsol+U DFPT permittivity and Born charges with their ground state (36 atoms, 32 k-points, 144-point k-mesh for the field's response in a reduced basis, spin-polarised): 29 min on 32 vCPUs (AMD EPYC).", "Together these used 412 vCPU-hours."]}}